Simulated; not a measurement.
{"formula": "Ag2Zn2Ga3", "space_group": "C2/m", "property": "electric field gradients and quadrupole couplings", "method": {"name": "r²SCAN", "program": "dft", "known_error": "In our tests on 74 crystals, 83 quadrupole couplings of various elements lay typically 10% from the measured ones, and within 25% four times in five, though small ones can be far off."}, "notes": ["The gradients are for atoms at rest. Vzz is the tensor's principal value of largest size. A coupling is the size of eQVzz/h, for the isotope's tabulated quadrupole moment Q (Stone, IAEA, INDC(NDS)-0833, 2021). A site's number counts its element's sites in the structure's order."], "caution": "Some of these results are doubtful; see the notes after them.", "values": {"sites": {"Ag": {"Vzz_1e21_V_per_m2": -5.6, "asymmetry": 0.16}, "Zn": {"Vzz_1e21_V_per_m2": -4.12, "asymmetry": 0.84, "isotope": "67Zn", "quadrupole_coupling_size_MHz": 12.2, "highest_NQR_line_MHz": 3.3}, "Ga1": {"Vzz_1e21_V_per_m2": -7.08, "asymmetry": 0.49, "Vzz_axis": "towards a neighbouring Ag", "isotope": "69Ga", "quadrupole_coupling_size_MHz": 29.3, "highest_NQR_line_MHz": 15.2}, "Ga2": {"Vzz_1e21_V_per_m2": -6.59, "asymmetry": 0.67, "Vzz_axis": "along its bonds to Ga and Zn", "isotope": "69Ga", "quadrupole_coupling_size_MHz": 27.2, "highest_NQR_line_MHz": 14.6}}}, "structure": {"cell": {"a": 8.588, "b": 3.92, "c": 6.948, "beta": 88.53}, "sites": [["Ag", "4i", 0.2889, 0, 0.8453], ["Zn", "4i", 0.418, 0, 0.2665], ["Ga", "2a", 0, 0, 0], ["Ga", "4i", 0.1423, 0, 0.4375]], "relaxed_in": "r²SCAN", "starting_structure": "a calculated one from the Alexandria database"}, "ground_state": {"method": "r²SCAN", "program": "dft", "energy_above_hull_meV_per_atom": 100, "magnetic_order": "none"}, "notes_on_the_results": {"notes": ["By Löwdin's projections, Ga1's p orbital along the axis of Vzz holds 1.08 electrons, and the two across it 0.85 each on average; Ga2's p orbital along the axis of Vzz holds 0.91 electrons, and the two across it 0.79 each on average. These counts move charge from anions to cations, so they compare only between sites with like neighbours, and to about 0.03 electron. In our tests such counts followed large changes of a gradient, but not always those of about 10%.", "At Ag and Zn, a coarser mesh of k-points may change the gradient by up to a quarter, or by 0.04 × 10²¹ V/m² where it is small.", "Where the asymmetry is near 1, Vzz's sign and axis say little."]}, "run_times": {"this_property": ["r²SCAN single point with electric field gradients, 2 runs (7 atoms): 16 s (1,600 k-points) and 31 s (3,456 k-points) on 16 vCPUs (AMD EPYC).", "r²SCAN single point (7 atoms, 800 k-points): 16 s on 16 vCPUs (AMD EPYC).", "Together these used 17 vCPU-minutes."]}}